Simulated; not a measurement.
{"series": "Capture at the levels of Al_Si–Al_Si in silicon", "what_changes": "the charge", "about": "These values are gathered from the members' own records, and the series may have further members that aren't given here. A pair of members is compared in the methods that have both. The methods disagree on it if two put it in opposite orders, each by more than any stated margin, and it's otherwise too close to tell if one is within that margin. Signs are counted likewise. A percentage is null where the mean size is within the margin. Agreement between methods doesn't show that they're right.", "quantities": [{"quantity": "the level above the valence band, in eV", "methods_and_checks": ["DFT, in supercells of 120 to 224 sites, with the screened hybrid HSE06, r²SCAN with 1/ε∞ of exact exchange (DD-r²SCAN), the middle-range hybrid HISS and plain r²SCAN. Each has its own band edges and its own curves, along the line between the two charges' minima. A small v is a vacancy. HSE06's levels passed their lab check, missing 55 measured ones, mostly in Si, Ge and GaN, by 0.13 eV on average (10% of the gap), while HISS's and r²SCAN's failed it. HSE06's differences within a host missed by 0.14 eV, nearly their own mean size, its only three in oxides were about 0.4 eV too shallow, and no gate oxide or silicon nitride was checked."], "members": [{"member": "(0/-1)", "HSE06": 0.47, "DD-r²SCAN": 0.4, "HISS": 0.62, "r²SCAN": 0.25}, {"member": "(-1/-2)", "note": "Its own record has further notes. It's outside the gap in r²SCAN.", "HSE06": 1.04, "DD-r²SCAN": 1.05, "HISS": 1.29, "r²SCAN": 0.83}], "agreement": {"margin": 0.03, "all methods": {"on_each_member's_sign": {"disagree": 0}, "on_each_pair's_order": {"disagree": 0}}, "DD-r²SCAN against HSE06": {"on_each_member's_sign": {"disagree": 0}, "on_each_pair's_order": {"disagree": 0}, "mean_difference": -0.03, "mean_absolute_difference_as_percent_of_the_mean_size": 5.3, "mean_absolute_difference_in_changes_between_members_as_percent_of_their_mean_size": 14.0}, "HISS against HSE06": {"on_each_member's_sign": {"disagree": 0}, "on_each_pair's_order": {"disagree": 0}, "mean_absolute_difference_as_percent_of_the_mean_size": 26.5, "mean_absolute_difference_in_changes_between_members_as_percent_of_their_mean_size": 17.5}, "r²SCAN against HSE06": {"on_each_member's_sign": {"disagree": 0}, "on_each_pair's_order": {"disagree": 0}, "mean_difference": -0.215, "mean_absolute_difference_as_percent_of_the_mean_size": 28.5, "mean_absolute_difference_in_changes_between_members_as_percent_of_their_mean_size": 1.8}}}, {"quantity": "the mean of the two charges' relaxation energies, in eV", "methods_and_checks": ["DFT, in supercells of 120 to 224 sites, with the screened hybrid HSE06, r²SCAN with 1/ε∞ of exact exchange (DD-r²SCAN), the middle-range hybrid HISS and plain r²SCAN. Each has its own band edges and its own curves, along the line between the two charges' minima. A small v is a vacancy. These missed their lab check: 20 in HSE06, mostly in GaN, were too large by 0.17 eV on average (53% of their mean), as an offset and not a factor, though changes within a host were good to 28%."], "members": [{"member": "(0/-1)", "HSE06": 0.26, "HISS": 0.36, "r²SCAN": 0.14}, {"member": "(-1/-2)", "note": "Its own record has further notes.", "HISS": 0.22, "r²SCAN": 0.16}]}, {"quantity": "the classical barrier to capturing an electron, in eV, where the level is in the gap and the curves give one under 2.5", "methods_and_checks": ["DFT, in supercells of 120 to 224 sites, with the screened hybrid HSE06, r²SCAN with 1/ε∞ of exact exchange (DD-r²SCAN), the middle-range hybrid HISS and plain r²SCAN. Each has its own band edges and its own curves, along the line between the two charges' minima. A small v is a vacancy. These missed their lab check: half of 16 in HSE06 were 0.12 to 2.3 eV where the measured activation energy is under 0.09, so a high one doesn't show that the real capture is slow."], "members": [{"member": "(0/-1)", "note": "HSE06's, DD-r²SCAN's and HISS's rest on an extended curve.", "HSE06": 0.07, "HISS": 0.07}, {"member": "(-1/-2)", "note": "Its own record has further notes.", "HSE06": 0.01, "DD-r²SCAN": 0.01, "HISS": 0.01}]}, {"quantity": "the classical barrier to capturing a hole, in eV, where the level is in the gap and the curves give one under 2.5", "methods_and_checks": ["DFT, in supercells of 120 to 224 sites, with the screened hybrid HSE06, r²SCAN with 1/ε∞ of exact exchange (DD-r²SCAN), the middle-range hybrid HISS and plain r²SCAN. Each has its own band edges and its own curves, along the line between the two charges' minima. A small v is a vacancy. These missed their lab check: half of 16 in HSE06 were 0.12 to 2.3 eV where the measured activation energy is under 0.09, so a high one doesn't show that the real capture is slow."], "members": [{"member": "(0/-1)", "note": "HSE06's is 0.2 to 0.3, by where the extension begins. DD-r²SCAN's rests on an extended curve."}, {"member": "(-1/-2)", "note": "Its own record has further notes. HSE06's and DD-r²SCAN's rest on an extended curve."}]}]}